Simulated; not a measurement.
{"formula": "Ca5Au5Zn2", "space_group": "C2/m", "property": "Bader charges", "method": {"name": "r²SCAN, with Bader's analysis of the density", "program": "our DFT code", "known_error": "In our tests on over 100 crystals, our DFT code's and VASP's mean charges of an element differed by 0.01 e in the median, and by about 0.3 e at most, in perchlorates, where our DFT code's match a calculation with all the electrons."}, "notes": ["Sites are numbered by element in the order of the structure's list, and are given only where an element's atoms differ by 0.05 e or more.", "A Bader charge is not an oxidation state: in a salt it's usually smaller, and in an alloy it also counts how the atoms share the space.", "Our own script averages the atoms' charges, and gives any maximum of the density on a bond between two like atoms of a non-metal or metalloid to those atoms.", "Electrons between the atoms, as in an electride, count as an atom's unless the density has a maximum there.", "The values leave out spin–orbit coupling."], "values": {"mean_charges_e": {"Ca": 1.41, "Au": -1.36, "Zn": -0.12}, "charges_of_unlike_sites_e": {"Au1": -1.05, "Au2": -1.31, "Au3": -1.57}, "mean_basin_volumes_Å3": {"Ca": 14.5, "Au": 34.5, "Zn": 19.3}}, "structure": {"cell": {"a": 15.507, "b": 4.255, "c": 11.273, "beta": 130.23}, "sites": [["Ca", "2a", 0, 0, 0], ["Ca", "4i", 0.0992, 0, 0.4146], ["Ca", "4i", 0.2003, 0, 0.8262], ["Au", "2d", 0, 0.5, 0.5], ["Au", "4i", 0.2619, 0, 0.334], ["Au", "4i", 0.4382, 0, 0.1517], ["Zn", "4i", 0.355, 0, 0.7379]], "relaxed_in": "r²SCAN", "starting_structure": "a calculated one from the Alexandria database"}, "ground_state": {"method": "r²SCAN", "program": "our DFT code", "energy_above_hull_meV_per_atom": 70, "magnetic_order": "none"}, "run_times": {"this_property": ["Our DFT code, r²SCAN single point with Bader charges (12 atoms, 375 k-points): 17 s on 16 vCPUs (AMD EPYC)."]}}